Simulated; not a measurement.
{"formula": "MgZr2Co2", "space_group": "Immm", "property": "plasma frequency and Fermi velocity", "method": {"name": "r²SCAN", "program": "The DFT code and BoltzTraP2 26.3.1", "known_error": "In our tests on 28 metals, its plasma frequencies missed the measured ones by 13% in the median and were mostly too high, most of all in the magnets Fe and FeSn, at 1.7 and 2.6 times the measured."}, "notes": ["BoltzTraP2 interpolated the bands from 520 irreducible k-points. The sums over the Fermi surface are at 300 K, without spin–orbit coupling. The plasma frequency is Drude's, unscreened. All electrons are taken to have one mean free path λ, which isn't calculated. Correlations that make electrons heavier are left out.", "These are the figures of the magnetic order that is given, and can change much with that order.", "The remaining notes are on the crystal's structure and ground state.", "r²SCAN puts the magnetic metals Cr, Fe and Co too low in energy beside many of their compounds, so one that has been made can seem unstable, most of all where that element is among its competing phases.", "r²SCAN can give a metal moments that are too large, or that the real one lacks, and can choose the wrong order."], "structure": {"cell": {"a": 4.337, "b": 5.301, "c": 7.369}, "sites": [["Mg", "2a", 0, 0, 0], ["Zr", "4j", 0.5, 0, 0.2887], ["Co", "4h", 0, 0.2089, 0.5]], "relaxed_in": "r²SCAN", "starting_structure": "a calculated one from the Alexandria database"}, "values": {"plasma_frequency_eV": 3.12, "rms_fermi_velocity_1e5_m_per_s": 3.36, "resistivity_times_mean_free_path_1e-16_ohm_m2": 18.2, "lowest_plasma_frequency_eV": 2.43, "highest_plasma_frequency_eV": 3.69, "resistivity_times_mean_free_path_along_best_axis_1e-16_ohm_m2": 13.9, "resistivity_times_mean_free_path_along_worst_axis_1e-16_ohm_m2": 25.2}, "ground_state": {"method": "r²SCAN", "program": "dft", "energy_above_hull_meV_per_atom": 144, "magnetic_order": "antiferromagnetic"}, "notes_on_the_results": {"notes": ["The plasma frequency is 3.69 eV along a, 3.10 along c and 2.43 along b, with a root mean square of 3.12. On their own k-mesh, these sums have 0.56 states per eV and atom at the Fermi level.", "The resistivity times λ is 13.9 × 10⁻¹⁶ Ω m² along a, 18.9 along c and 25.2 along b, with a harmonic mean of 18.2."]}, "run_times": {"this_property": ["r²SCAN single point with band energies, 5 runs (10 atoms, 576 k-points, spin-polarised): from 22 s (bands at 210 k-points) to 62 s (bands at 320 k-points) on 16 vCPUs, summing to 3.2 min.", "BoltzTraP2, band interpolation and Boltzmann transport, 3 runs (10 atoms, 16 bands): from 5 s (84 irreducible k-points) to 8 s (520 irreducible k-points) on 4 vCPUs (Intel Xeon), summing to 19 s.", "Together these used 53 vCPU-minutes."]}}